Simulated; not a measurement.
{"formula": "Sr2GaRuO6", "space_group": "C2/m", "property": "orbital make-up of the electronic states", "method": {"name": "r²SCAN, with Löwdin's projections of the states", "program": "our DFT code", "known_error": "In our tests on 61 crystals, our DFT code and VASP agreed within 0.05 eV on a centre and 1 point on a share nine times in ten, but another choice of orbitals often changes a share by 10 to 60% of itself, and typically moves a centre by 0.1 eV, or by 0.3 for an early metal's d and 0.7 for a metal's p."}, "notes": ["Our DFT code projects the states on free atoms' orbitals, made orthogonal by Löwdin's method, and our own script averages over energy, so counts and shares are approximate.", "A shell's centre is the mean energy of the middle 80% of its filled states, over all its element's atoms, and its marks are the means around their 10% and 90% points. Its count includes its share of the bonds, so a formally empty shell has one too.", "What a shell has below the lowest energy that is counted, as in the 2s bands of N, O and F, is left out, so its count can be short.", "Energies are from the valence-band top, and states are counted down to −12 eV, or −17 for Ga 4s. A shell may have gaps between its marks, so its centre is a mean and needn't be a level. Weight in a distant band can pull a mark far out, and the centre too.", "The shares of the highest filled and the lowest empty state are means over any states that are degenerate with them. Those within 0.3 eV can differ, since a flatter band nearby can outweigh that state.", "The rest of the states lies in shells that aren't named, such as most elements' outer s, or in no orbital, as between the atoms. Most metals' empty p shells aren't projected on, so their neighbours' counts and shares take in part of that weight.", "The empty d shell of Sr is projected on for the shares, and not for the counts.", "The d shell of Sr is wide enough to take in part of the neighbours' states, so its weight in the filled states can be too high.", "The remaining notes are on the crystal's structure and ground state.", "r²SCAN can choose the wrong magnetic order, or give one to a crystal that really has none."], "caution": "The crystal's structure or ground state is in some doubt; see the notes after the results.", "values": {"filled_shells": {"Ga 4s": {"electrons_per_atom": 0.5, "centre_eV": -7.31, "lower_mark_eV": -7.9, "upper_mark_eV": -4.7}, "Ga 4p": {"electrons_per_atom": 0.7, "centre_eV": -4.89, "lower_mark_eV": -6.3, "upper_mark_eV": -2.2}, "Ru 4d": {"electrons_per_atom": 5.6, "centre_eV": -4.39, "lower_mark_eV": -6.4, "upper_mark_eV": -0.4}, "O 2p": {"electrons_per_atom": 5.0, "centre_eV": -2.88, "lower_mark_eV": -5.9, "upper_mark_eV": -1.0}}, "shares_within_0.3_eV_of_the_valence_band_top_percent": {"O 2p": 59, "Ru 4d": 36, "Sr 4d": 3, "the rest": 2}, "shares_within_0.3_eV_of_the_conduction_band_bottom_percent": {"Ru 4d": 64, "O 2p": 29, "Sr 4d": 3, "Ga 4p": 1, "the rest": 3}, "shares_of_the_highest_filled_state_percent": {"O 2p": 59, "Ru 4d": 36, "Sr 4d": 3, "the rest": 1}, "shares_of_the_lowest_empty_state_percent": {"Ru 4d": 68, "O 2p": 24, "Sr 4d": 5, "the rest": 3}}, "structure": {"cell": {"a": 9.542, "b": 5.508, "c": 5.549, "beta": 125.51}, "sites": [["Sr", "4i", 0.2501, 0, 0.7487], ["Ga", "2a", 0, 0, 0], ["Ru", "2d", 0, 0.5, 0.5], ["O", "4i", 0.251, 0, 0.2065], ["O", "8j", 0.0231, 0.2513, 0.2749]], "relaxed_in": "r²SCAN", "starting_structure": "a calculated one, made by putting other elements into a structure from the Materials Project or the Crystallography Open Database and relaxing it with the learned potential PET-OMat"}, "ground_state": {"method": "r²SCAN", "program": "our DFT code", "energy_above_hull_meV_per_atom": 0, "magnetic_order": "antiferromagnetic"}, "notes_on_the_results": {"notes": ["The remaining notes are on the crystal's structure and ground state.", "Without a U, the gap in r²SCAN of a compound with moments on an open d shell can be several times too narrow.", "The ground state leaves out spin–orbit coupling, which is strong on Ru, and can change or remove the moments, and with them the order and any gap."]}, "run_times": {"this_property": ["Our DFT code, r²SCAN single point with density of states, 2 runs (20 atoms, 144 k-points, 700-point k-mesh for the density of states, spin-polarised): 2.3 to 2.6 min each on 16 vCPUs (AMD EPYC).", "Of these, the runs added for the analysis of the shells (methods run: r²SCAN) used 42 vCPU-minutes.", "Of these, the runs added for the analysis of the band edges (methods run: r²SCAN) used 36 vCPU-minutes.", "A calculation may also rest on runs that weren't added for it."]}}